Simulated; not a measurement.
{"property": "XPS core-level shifts at a defect", "host": "4H-SiC", "formula": "SiC", "space_group": "P6_3mc", "defect": "F on a site of C next to an interstitial F", "symbol": "F_C–F_i(+2)", "charge": 2, "series": ["Core-level shifts of F in 4H-SiC", "Core-level shifts of the host's atoms around a guest on a site of C next to an interstitial F in 4H-SiC"], "method": "Every value is calculated by DFT, and not measured, in the plane-wave PAW program VASP 6.6.1. The cell has 160 sites, on a lattice from r²SCAN in our DFT code, with one mean-value k-point, a cutoff of 410 eV and the PAW files C, F and Si_GW. The start is the lowest state of this charge in an earlier search of many sites, shapes and spins, in r²SCAN and HSE06. Its relaxation is in the meta-GGA r²SCAN, as a closed shell. That state's bonds, charges and core levels are used to choose at most three atoms, within 5.5 Å of the defect. On that structure, r²SCAN, the screened hybrid HSE06 and the GGA PBEsol give each one's binding energy as the difference of two total energies (ΔSCF), without and with a whole core hole. Its electron leaves the cell, the valence electrons relax, and the atoms and the other core electrons are held. The hole has no spin, and there is no spin–orbit coupling. Such an energy holds a constant of the PAW file, so only its shift is given, from a reference in the same supercell. Our own code aligns each cell with the perfect one by its far atoms' core levels, and takes out the potential of a charged defect's images, as Kumagai and Oba's point charges (Phys. Rev. B 89, 195205) in the crystal's calculated static permittivity. Bader charges are from critic2, with the smooth valence density summed in the whole density's basins, so they can differ from all-electron ones. The warm-ups start from neutral atoms' density, which in a charged cell draws a harmless warning from VASP's mixer (BRMIX).", "definitions": "A positive shift is to a higher binding energy. It's that between two peaks of one sample, with one Fermi level, in the limit of few defects. A defect that moves the Fermi level also moves all the peaks together, which isn't counted. A charged defect's own potential is counted, with no screening by free carriers or by a nearby defect of the other sign. The initial-state part is from the Kohn–Sham core level in the ground state, and the screening part is the rest, which is negative where the electrons screen the hole better than at the reference. The final state is the one that an SCF with a closed shell reached, and there are no satellites, widths or intensities. Few atoms lie beside a dilute defect, so a shift doesn't show that its peak could be seen. A small v is a vacancy.", "lab_check": "This method missed its lab check, whose mark was a mean miss of 25%. On 36 shifts of a host's atom with one or two known bonds changed, r²SCAN's mean miss was 0.63 eV, or 56% of the measured shifts' mean size (59% in HSE06 and 52% in PBEsol). Of the 34 that were measured at 0.3 eV or more, it gave 33 the right sign and 1 almost no shift, but it gave the smaller shift of Si–H in silicon the wrong sign. All are lines of O, C, Si, Ge or As, so no metal's line was checked, and none was measured at a lone defect in a bulk crystal. They are of the same bond at a surface, at an interface or in a film, where its strain, screening and charge differ. Our shift was too large in 13 of the 14 where our defect was charged (mostly O–H), and too small in 15 of the 22 where it was neutral. On 6 shifts between two forms of a guest, mostly in heavily doped or implanted samples, r²SCAN's mean miss was 2.55 eV (89%), with every sign right. Most of that miss is from two shifts in SiO₂ between forms of opposite charge, which it made about 2.5 times too large.", "known_error": "In our tests in r²SCAN, a cell about twice as large moved 35 shifts at 16 charged defects by a mean 0.02 eV (1.5% of their mean size) and at most 0.08, and 12 shifts at 6 neutral ones by a mean 0.04 eV (6%) and at most 0.15, at a deep defect in silicon. A cutoff of 600 eV with harder PAW files for the light elements moved 20 shifts by a mean 0.01 eV (0.7%). Like atoms' core levels in the perfect cells differ by up to 0.04 eV, and mostly by under 0.01, so a shift of under 0.1 eV means little. Searching 61 defects again, with three times the random moves, found a lower state at 7 of their 183 stable charges (4%).", "notes": ["In our tests on a few gas molecules, the frozen core of this PAW file for Si made Si 2p shifts about 10% larger than all-electron ΔSCF's in PySCF with bonds to F or Cl, and about 20% with bonds to O."], "lines": [{"line": "F 1s", "atom": "F1", "which": "the defect's own F", "neighbours_in_r²SCAN": "2 Si at 1.76 to 1.80 Å and 1 F at 2.03 Å", "Bader_charge_in_r²SCAN_e": -0.94, "against": "the line of F_C(+1) in the same crystal", "shift_eV": {"r²SCAN": 0.56, "HSE06": 0.56, "PBEsol": 0.53}, "agreement_between_methods": "The three methods agree on the sign. They span 0.03 eV, or 5% of their mean size.", "parts_in_r²SCAN_eV": {"initial_state": 0.24, "screening": 0.32}, "alignment_and_images_included_in_r²SCAN_eV": 0.37, "reference_sites_in_r²SCAN": [{"neighbours": "2 Si at 1.79 to 1.80 Å", "Bader_charge_e": -0.99}]}, {"line": "F 1s", "atom": "F2", "which": "the defect's own F", "neighbours_in_r²SCAN": "2 Si at 1.76 to 1.77 Å and 1 F at 2.03 Å", "Bader_charge_in_r²SCAN_e": -0.94, "against": "the line of F_C(+1) in the same crystal", "shift_eV": {"r²SCAN": 0.72, "HSE06": 0.72, "PBEsol": 0.68}, "agreement_between_methods": "The three methods agree on the sign. They span 0.04 eV, or 6% of their mean size.", "parts_in_r²SCAN_eV": {"initial_state": 0.38, "screening": 0.34}, "alignment_and_images_included_in_r²SCAN_eV": 0.37, "reference_sites_in_r²SCAN": [{"neighbours": "2 Si at 1.79 to 1.80 Å", "Bader_charge_e": -0.99}]}, {"line": "Si 2p", "atom": "Si6", "which": "the Si whose bonds the defect changes most, or one of several such, which is on or near a site of its own, 1.8 Å from the nearest part of the defect", "neighbours_in_r²SCAN": "1 F at 1.80 Å and 3 C at 1.82 to 1.85 Å", "Bader_charge_in_r²SCAN_e": 2.8, "against": "the line of Si on the same kind of site in the perfect crystal", "shift_eV": {"r²SCAN": 1.98, "HSE06": 2.01, "PBEsol": 1.86}, "shift_from_the_mean_line_of_all_its_sites_eV": {"r²SCAN": 1.96, "HSE06": 1.99, "PBEsol": 1.84}, "agreement_between_methods": "The three methods agree on the sign. They span 0.15 eV, or 8% of their mean size.", "parts_in_r²SCAN_eV": {"initial_state": 1.83, "screening": 0.15}, "alignment_and_images_included_in_r²SCAN_eV": 0.69, "reference_sites_in_r²SCAN": [{"is_this_atom's": true, "share": 0.5, "neighbours": "4 C at 1.88 to 1.89 Å", "Bader_charge_e": 2.74, "shift_from_the_mean_eV": -0.02}, {"share": 0.5, "neighbours": "4 C at 1.89 to 1.90 Å", "Bader_charge_e": 2.73, "shift_from_the_mean_eV": 0.02}]}], "structure_in_r²SCAN": {"shape": "One F lies between the sites, with 2 Si at 1.76 to 1.80 Å and 1 F at 2.03 Å. One F lies between the sites, with 2 Si at 1.76 to 1.77 Å and 1 F at 2.03 Å. A 4-fold site of C is empty, 1.00 Å from the F and 1.03 Å from the F. Those two atoms are 2.03 Å apart. The empty site of C is of kind 2 of 2, which has 4 Si at 1.89 Å in the perfect crystal.", "largest_force_eV_per_Å": 0.03, "triplet_above_the_closed_shell_at_this_structure_and_k_point_eV": 2.57, "nearest_and_most_shifted_atoms": {"columns": "atom, x, y and z (Å from the defect's middle), Bader charge (e), and initial-state shift (eV; C 1s, F 1s and Si 2p) from its own site in the perfect crystal, or for one of the defect's own atoms from its reference", "rows": ["F1 0.721 -0.403 -0.579 -0.94 +0.24", "F2 -0.732 0.412 0.575 -0.94 +0.38", "Si3 1.822 -1.049 0.630 +2.80 +1.79", "Si4 -1.817 -0.962 0.779 +2.80 +1.81", "Si5 -0.071 2.041 0.778 +2.79 +1.81", "Si6 0.100 -0.059 -2.234 +2.80 +1.83", "C7 -1.577 2.725 0.012 -2.73 +0.72", "C8 -3.165 0.000 0.011 -2.73 +0.73", "C9 1.611 0.897 -2.584 -2.74 +0.70", "C10 3.181 -0.015 -0.008 -2.73 +0.72", "C11 1.592 -2.738 -0.011 -2.74 +0.72", "C12 -1.577 -0.922 2.592 -2.73 +0.75", "C13 0.027 -1.844 -2.582 -2.74 +0.71", "C14 0.009 1.820 2.591 -2.73 +0.76", "Si15 -0.007 0.002 3.146 +2.73 +1.03", "Si16 -3.114 1.794 0.650 +2.73 +0.74", "C17 1.512 2.592 0.001 -2.70 +1.23", "C18 -1.499 -2.605 0.002 -2.71 +1.23", "C19 -1.490 0.856 -2.456 -2.71 +1.20", "C20 1.529 -0.882 2.460 -2.70 +1.22"]}, "references": {"F_C(+1)": "One F lies 0.86 Å from a 4-fold site of C, with 2 Si at 1.79 to 1.80 Å. The site of C that holds F is of kind 2 of 2, which has 4 Si at 1.89 Å in the perfect crystal."}, "primitive_cell_Å": ["3.0779 0.0000 0.0000", "-1.5390 2.6655 0.0000", "0.0000 0.0000 10.0772"], "supercell_matrix": [[0, 4, 0], [2, -1, -1], [-5, -2, 0]], "nearest_image_Å": 12.3}, "run_times": ["r²SCAN relaxation in VASP, with core levels and a triplet's single point, 2 runs (160 to 161 atoms): 634 to 679 s each on 16 vCPUs (AMD EPYC).", "r²SCAN relaxation of the perfect cell in VASP, with core levels and Bader charges (160 atoms): 369 s on 16 vCPUs (AMD EPYC).", "r²SCAN single point in VASP, and its Bader charges in critic2, 3 runs (160 to 161 atoms): 152 to 228 s each on 16 vCPUs (AMD EPYC).", "r²SCAN single points without a core hole and with each, in VASP, from a semilocal warm-up, 4 runs (160 to 161 atoms): 379 to 752 s each on 16 vCPUs (AMD EPYC).", "HSE06 single point without a core hole, in VASP, from a semilocal warm-up, 3 runs (160 to 161 atoms): 336 to 651 s each on 16 vCPUs (AMD EPYC, Intel Xeon).", "HSE06 single point with a core hole, in VASP, from a semilocal warm-up, 8 runs (160 to 161 atoms): 397 to 755 s each on 16 vCPUs (AMD EPYC).", "PBEsol single points without a core hole and with each, in VASP, from a semilocal warm-up, 4 runs (160 to 161 atoms): 191 to 399 s each on 16 vCPUs (AMD EPYC).", "PBEsol single point without a core hole, in VASP, from a semilocal warm-up (160 atoms): 72 s on 16 vCPUs (AMD EPYC)."]}